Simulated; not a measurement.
{"formula": "Zr2C", "space_group": "Pnma", "property": "optical response and colour of a metal", "method": {"name": "r²SCAN", "program": "dft", "known_error": "In our tests on 21 metals, its reflectance near 633 nm missed the measured one by 4 percentage points in the median, but by 19 to 28 in copper, TiN and AuAl₂, and in an earlier test by 38 in VN."}, "notes": ["The spectrum is that of independent particles, without local fields or spin–orbit coupling. The free electrons' damping isn't calculated, but taken as 0.1 eV. The transitions between bands are smeared by 0.1 eV, and their lifetimes, which would smooth peaks and dips, are left out.", "A reflectance is a flat surface's at normal incidence, and the colour is that of its mirror reflection in daylight. They and ε are means over polarisations. The film is free-standing and has that mean ε, and the sunlight is AM1.5G. The sphere is far smaller than the wavelength, and a value for a range is a mean over photon energy.", "The lowest plasmon is taken as the first energy at which ε₁ rises through zero with an ε₂ under 2, or under 5 if that zero is sharp. The strongest peak of energy loss can lie far higher. Over 8 eV ε₁ often grazes zero, so the plasmon can be many eV wide, and another zero could have counted. Its energy hasn't been tested against measurement."], "values": {"unscreened_plasma_energy_of_free_electrons_eV": 3.01, "least_unscreened_plasma_energy_over_polarisations_eV": 2.66, "polarisation_of_plasmon_and_onset": "along b", "lowest_plasmon_eV": 16.32, "interband_onset_eV": null, "reflectance_percent": {"450 nm": 38, "550 nm": 38, "633 nm": 38, "650 nm": 39}, "permittivity_at_633_nm": {"ε1": 2.9, "ε2": 11}, "interband_ε2": {"0.5 eV": 49, "0.75 eV": 42, "1 eV": 27, "1.25 eV": 22, "1.5 eV": 15, "2 eV": 10, "3 eV": 11, "5 eV": 9.7}, "colour_CIELAB": {"L*": 68, "a*": 1, "b*": 0, "C*": 1}, "sunlight_absorbed_by_an_opaque_piece_percent": 51, "daylight_through_a_10_nm_film_percent": 39, "width_of_hyperbolic_range_eV": 0.0, "absorption_of_a_small_sphere_in_water_um2_per_um3": {"400 to 700 nm": 16, "700 to 1350 nm": 8.2}, "mean_interband_ε2_from_800_to_2500_nm": 30}, "structure": {"cell": {"a": 11.012, "b": 3.394, "c": 5.564}, "sites": [["Zr", "4c", 0.0172, 0.25, 0.2377], ["Zr", "4c", 0.2317, 0.25, 0.8644], ["C", "4c", 0.3726, 0.25, 0.5582]], "relaxed_in": "r²SCAN", "starting_structure": "a calculated one from the Alexandria database"}, "ground_state": {"method": "r²SCAN", "program": "dft", "energy_above_hull_meV_per_atom": 54, "magnetic_order": "none"}, "notes_on_the_results": {"notes": ["The free electrons' plasma energy is 3.01 eV (2.8 along a, 3.5 along b and 2.7 along c). The plasmon is given for light polarised along b, where the crystal conducts best. That polarisation's ε₁ first rises through zero at 0.68 eV, but with an ε₂ of 37 that is too damped to count as a plasmon. The lowest zero that is sharp, or has little loss, is the plasmon at 16.32 eV.", "For light polarised along b, the ε₂ of the transitions between bands is already over 1 at 0.3 eV, the lowest energy that is looked at, so no onset is given. A clear window, in which it stays under 1 just above the plasmon, is looked for only where the plasmon lies under 5 eV.", "At 633 nm, by axis, ε is 3.8 + 9.3i along a, 1.9 + 7.6i along b and 2.9 + 15i along c. Depending on the polarisation, it reflects 35% along a, 33% along b and 46% along c, a contrast of 13 points.", "The absorption of a small sphere of it in water has no strong, clear peak between 0.5 and 5 eV, but rises to 46 μm² per μm³ by 5 eV. The sphere's plasmon needs ε₁ near −3.5 and a small ε₂.", "From 5.03 eV to 6.16 eV, ε₁ is negative for one polarisation and positive for another, and that is the widest of several such stretches. But to count as hyperbolic it has to be larger in size than ε₂ in both, and no such range is 0.05 eV wide. Within that stretch it comes nearest at 5.56 eV, where ε is 0.05 + 7.7i along a, −0.90 + 8.4i along b and 0.94 + 8.4i along c.", "The remaining notes are on the crystal's structure and ground state.", "The crystal lies 54 meV per atom above another structure of this formula, one built by analogy with a form of Ti₂C, in space group Fd-3m."]}, "run_times": {"this_property": ["r²SCAN single point with independent-particle optics (12 atoms, 288 k-points, 144-point k-mesh for the optics, 162 bands, k·p interpolation between the k-points): 85 s on 4 vCPUs (AMD EPYC)."]}}